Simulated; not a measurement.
{"formula": "Li2CeMoO4", "space_group": "I-4m2", "property": "Bader charges", "method": {"name": "r²SCAN+U (U = 1 eV on Ce and 2.7 eV on Mo), with Bader's analysis of the density", "program": "our DFT code", "known_error": "In our tests on over 100 crystals, our DFT code's and VASP's mean charges of an element differed by 0.01 e in the median, and by about 0.3 e at most, in perchlorates, where our DFT code's match a calculation with all the electrons."}, "notes": ["A Bader charge is not an oxidation state: in a salt it's usually smaller, and in an alloy it also counts how the atoms share the space.", "Our own script averages the atoms' charges, and gives any maximum of the density on a bond between two like atoms of a non-metal or metalloid to those atoms.", "The remaining notes are on the crystal's structure and ground state.", "The gap in r²SCAN+U may be too narrow, but a U on Mo or W can also open a gap in a crystal that is really a metal.", "r²SCAN+U can choose the wrong magnetic order, or give one to a crystal that really has none."], "caution": "The crystal's structure or ground state is in some doubt; see the notes after the results.", "structure": {"cell": {"a": 4.444, "c": 10.054}, "sites": [["Li", "2a", 0, 0, 0], ["Li", "2c", 0, 0.5, 0.25], ["Ce", "2b", 0, 0, 0.5], ["Mo", "2d", 0, 0.5, 0.75], ["O", "4e", 0, 0, 0.2514], ["O", "4f", 0, 0.5, 0.5382]], "relaxed_in": "r²SCAN+U (U = 1 eV on Ce and 2.7 eV on Mo)", "starting_structure": "a calculated one from the Alexandria database"}, "values": {"mean_charges_e": {"Li": 0.91, "Ce": 2.02, "Mo": 1.89, "O": -1.43}, "mean_basin_volumes_Å3": {"Li": 3.6, "Ce": 17.0, "Mo": 13.1, "O": 15.5}}, "ground_state": {"method": "r²SCAN+U", "program": "our DFT code", "energy_above_hull_meV_per_atom": 140, "magnetic_order": "antiferromagnetic"}, "notes_on_the_results": {"notes": ["The remaining notes are on the crystal's structure and ground state.", "One compound that might be among its lowest competing phases, LiCe₉Mo₁₆O₃₅ (space group C2/m, with 61 atoms in its primitive cell), went uncalculated, so the energy above the hull may be too low.", "The lowest calculated mixture of competing phases rests on the fitted energy of Mo, with which that metal's compounds are usually off by 0.1 eV for each of its atoms, and seldom by over 0.3. Alloys and other metal-rich compounds of Mo are left out in r²SCAN+U, and one of them might lower the mixture."]}, "run_times": {"this_property": ["Our DFT code, r²SCAN+U single point with Bader charges (16 atoms, 210 k-points, spin-polarised): 96 s on 16 vCPUs (Intel Xeon)."]}}